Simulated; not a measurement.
{"formula": "YAuO3", "space_group": "Pbcm", "property": "refractive index and optical absorption", "method": {"name": "r²SCAN by independent particles, moved to HSE06's gap, without excitons, local fields, phonons or spin–orbit coupling", "program": "dft", "known_error": "In our tests on 54 crystals with direct gaps over 1.2 eV, it missed the refractive index measured below the gap by 3% on average, while Abbe numbers were about a quarter too high, and absorption near the edge was often only half the measured."}, "notes": ["If p, d or f levels of Au form a band edge, spin–orbit coupling mixes them, which can brighten a weak or forbidden transition, though not one that parity forbids, and can shrink the spread between polarisations.", "If this gap lies between the filled and the empty d levels of Au, excitations within that shell can absorb light far below it.", "The onsets share the error of HSE06's gap. In our one test on a compound with trivalent Cu, Ag or Au, the mixed-valent AgO, HSE06's gap was a few tenths of an eV narrower than the measured one, though it often overstates other metals' gaps between d levels.", "Coordinates of k are in the reciprocal axes of the conventional cell.", "The remaining notes are on the crystal's structure and ground state.", "In our tests on compounds of Rh, Ir, Pd, Pt or Au with oxygen or a halogen, the gap in r²SCAN was typically 30 to 50% narrower than HSE06's, which may itself be too wide."], "structure": {"cell": {"a": 3.788, "b": 12.748, "c": 5.537}, "sites": [["Y", "4d", 0.2372, 0.0765, 0.25], ["Au", "4d", 0.4426, 0.8305, 0.25], ["O", "4c", 0.2939, 0.25, 0], ["O", "8e", 0.2443, 0.5758, 0.0003]], "relaxed_in": "r²SCAN", "starting_structure": "a calculated one from the Alexandria database"}, "values": {"refractive_index_at_long_wavelengths": 2.24, "electronic_permittivity": 5.04, "refractive_index_at_589_nm": 2.33, "refractive_index_at_589_nm_by_polarisation": {"along a": 2.15, "along b": 2.31, "along c": 2.5}, "birefringence_at_long_wavelengths": 0.303, "birefringence_at_589_nm": 0.351, "abbe_number": 20, "onset_of_direct_absorption_at_1_per_μm_eV": 3.86, "onset_above_band_gap_eV": 0.09, "onset_of_direct_absorption_at_10_per_μm_eV": 4.26, "direct_absorption_at_589_nm_per_μm": 0, "efficiency_of_an_ideal_solar_cell_0.5_μm_thick_by_direct_absorption_percent": 0.2}, "ground_state": {"method": "r²SCAN", "program": "dft", "energy_above_hull_meV_per_atom": 0, "magnetic_order": "none"}, "notes_on_the_results": {"notes": ["Every transition is moved up by 1.27 eV, which makes the least direct gap 3.78 eV, as in HSE06. That is also its band gap, to within 0.02 eV.", "The transition across r²SCAN's least direct gap, at a point near k = (0, 0, 0.37), is weak: its Kane energy 2|p|²/m is 0.06 eV, as a mean over polarisations (0.00 along a, 0.00 along b and 0.19 along c). The first transition at that point whose mean Kane energy is 1 eV or more lies 1.59 eV higher.", "Some polarisation reaches 1 per μm at 3.79 eV, and at 3.98 eV all of them do, a spread of 0.18 eV. By axis, it is first reached at 3.98 eV along a, 3.97 eV along b and 3.79 eV along c.", "Up to 11 eV, the mean ε₂, smoothed, has peaks of 4.7 at 4.6 eV, 5.1 at 5.1 eV, 5.1 at 5.9 eV and 5.4 at 9.7 eV.", "In hindsight, the test on AgO probably shows no error of HSE06's."]}, "run_times": {"this_property": ["HSE06 single point with band energies (20 atoms, 32 k-points, bands at 10 k-points): 47 s on 16 vCPUs (AMD EPYC).", "r²SCAN single point with independent-particle optics, 2 runs (20 atoms, 72 k-points): 24 s (1 k-point for the optics, 52 empty bands) and 7.0 min (79 empty bands) on 4 vCPUs (AMD EPYC).", "Together these used 42 vCPU-minutes."]}}